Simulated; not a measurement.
{"series": "A free film of non-polar orthorhombic (Pbcn) Hf0.5Zr0.5O2 with (110) faces, at its crystal's own lattice, bare", "what_changes": "the thickness", "about": "These values are gathered from the members' own records, and the series may have further members that aren't given here. A pair of members is compared in the methods that have both. The methods disagree on it if two put it in opposite orders, each by more than any stated margin, and it's otherwise too close to tell if one is within that margin. Signs are counted likewise. A percentage is null where the mean size is within the margin. Agreement between methods doesn't show that they're right.", "quantities": [{"quantity": "the mean surface energy of its two faces, in J/m²", "methods_and_checks": ["Single points, in VASP unless another code is named, on r²SCAN+rVV10 structures that the learned potential PET-MAD searched, at 0 K with static nuclei. One-shot HSE06 is HSE06's energy and levels on r²SCAN+rVV10's orbitals, without self-consistency. r²SCAN+rVV10's bare surface energies, as means over Wulff shapes, against 17 measured on oxides, nearly all by calorimetry on powders: 28% off on average (our mark is 25%), and 7 are too large in size; the changes between them are 79% off (mark 50%), and 37 of 49 go the right way. This missed our marks. The measurements disagree too: monoclinic ZrO2 has 3.45 J/m² by its heat of solution (Radha et al., 2009), and 1.93 by that of adsorbing water (Drazin and Castro, 2015). r²SCAN+rVV10's shifts of the outer atoms, against 18 from diffraction on TiO2, Al2O3, MgO and ZnO: 64% off on average (our mark is 40%), and 12 are too large in size; 16 of 18 have the right sign. This missed our marks. A search with twice the effort, from another seed, found a lower form, by over 0.02 J/m², in 0 of 40 bare films that keep their phase. The largest gain was 0.00 J/m², or 0% of their mean surface energy. The records give the forms so found, but a film with no such start may have missed as much."], "members": [{"member": "2 layers", "note": "It narrowly fails our marks, and is counted as having left its phase, though it may only be a distorted form of that."}, {"member": "3 layers", "r²SCAN+rVV10": 1.734, "r²SCAN": 1.533, "PBEsol": 1.394, "LDA": 1.549, "one-shot HSE06": 1.404, "HSE06": 1.401}, {"member": "4 layers", "r²SCAN+rVV10": 1.749, "r²SCAN": 1.547, "PBEsol": 1.408, "LDA": 1.565, "one-shot HSE06": 1.42, "HSE06": 1.417}, {"member": "6 layers", "r²SCAN+rVV10": 1.751, "r²SCAN": 1.548, "PBEsol": 1.411, "LDA": 1.567, "one-shot HSE06": 1.419, "PBEsol in Quantum ESPRESSO": 1.413}], "agreement": {"margin": 0.02, "all methods": {"on_each_member's_sign": {"agree": 3, "disagree": 0}, "on_each_pair's_order": {"agree": 0, "disagree": 0, "too_close_to_tell": 3}}, "r²SCAN against r²SCAN+rVV10": {"on_each_member's_sign": {"agree": 3, "disagree": 0}, "on_each_pair's_order": {"agree": 0, "disagree": 0, "too_close_to_tell": 3}, "mean_difference": -0.202, "mean_absolute_difference_as_percent_of_the_mean_size": 11.6, "mean_absolute_difference_in_changes_between_members_as_percent_of_their_mean_size": null}, "PBEsol against r²SCAN+rVV10": {"on_each_member's_sign": {"agree": 3, "disagree": 0}, "on_each_pair's_order": {"agree": 0, "disagree": 0, "too_close_to_tell": 3}, "mean_difference": -0.34, "mean_absolute_difference_as_percent_of_the_mean_size": 19.5, "mean_absolute_difference_in_changes_between_members_as_percent_of_their_mean_size": null}, "LDA against r²SCAN+rVV10": {"on_each_member's_sign": {"agree": 3, "disagree": 0}, "on_each_pair's_order": {"agree": 0, "disagree": 0, "too_close_to_tell": 3}, "mean_difference": -0.184, "mean_absolute_difference_as_percent_of_the_mean_size": 10.6, "mean_absolute_difference_in_changes_between_members_as_percent_of_their_mean_size": null}, "one-shot HSE06 against r²SCAN+rVV10": {"on_each_member's_sign": {"agree": 3, "disagree": 0}, "on_each_pair's_order": {"agree": 0, "disagree": 0, "too_close_to_tell": 3}, "mean_difference": -0.33, "mean_absolute_difference_as_percent_of_the_mean_size": 18.9, "mean_absolute_difference_in_changes_between_members_as_percent_of_their_mean_size": null}, "HSE06 against r²SCAN+rVV10": {"on_each_member's_sign": {"agree": 2, "disagree": 0}, "on_each_pair's_order": {"agree": 0, "disagree": 0, "too_close_to_tell": 1}, "mean_difference": -0.333, "mean_absolute_difference_as_percent_of_the_mean_size": 19.1, "mean_absolute_difference_in_changes_between_members_as_percent_of_their_mean_size": null}}}, {"quantity": "the film's energy over the compound's usual crystal, in meV per cation", "methods_and_checks": ["Single points, in VASP unless another code is named, on r²SCAN+rVV10 structures that the learned potential PET-MAD searched, at 0 K with static nuclei. One-shot HSE06 is HSE06's energy and levels on r²SCAN+rVV10's orbitals, without self-consistency. r²SCAN+rVV10's bare surface energies, as means over Wulff shapes, against 17 measured on oxides, nearly all by calorimetry on powders: 28% off on average (our mark is 25%), and 7 are too large in size; the changes between them are 79% off (mark 50%), and 37 of 49 go the right way. This missed our marks. The measurements disagree too: monoclinic ZrO2 has 3.45 J/m² by its heat of solution (Radha et al., 2009), and 1.93 by that of adsorbing water (Drazin and Castro, 2015). r²SCAN+rVV10's shifts of the outer atoms, against 18 from diffraction on TiO2, Al2O3, MgO and ZnO: 64% off on average (our mark is 40%), and 12 are too large in size; 16 of 18 have the right sign. This missed our marks. A search with twice the effort, from another seed, found a lower form, by over 0.02 J/m², in 0 of 40 bare films that keep their phase. The largest gain was 0.00 J/m², or 0% of their mean surface energy. The records give the forms so found, but a film with no such start may have missed as much."], "members": [{"member": "2 layers", "note": "It narrowly fails our marks, and is counted as having left its phase, though it may only be a distorted form of that.", "r²SCAN+rVV10": 1116.4, "r²SCAN": 978.2, "PBEsol": 923.4, "LDA": 1059.9, "one-shot HSE06": 894.5, "HSE06": 893.6}, {"member": "3 layers", "r²SCAN+rVV10": 840.3, "r²SCAN": 734.0, "PBEsol": 716.1, "LDA": 827.4, "one-shot HSE06": 656.3, "HSE06": 656.9}, {"member": "4 layers", "r²SCAN+rVV10": 667.7, "r²SCAN": 581.5, "PBEsol": 578.2, "LDA": 674.0, "one-shot HSE06": 517.8, "HSE06": 518.7}, {"member": "6 layers", "r²SCAN+rVV10": 489.6, "r²SCAN": 423.8, "PBEsol": 434.8, "LDA": 514.5, "one-shot HSE06": 372.5}], "agreement": {"margin": 3.0, "all methods": {"on_each_member's_sign": {"agree": 4, "disagree": 0}, "on_each_pair's_order": {"agree": 6, "disagree": 0}}, "r²SCAN against r²SCAN+rVV10": {"on_each_member's_sign": {"agree": 4, "disagree": 0}, "on_each_pair's_order": {"agree": 6, "disagree": 0}, "mean_difference": -99.1, "mean_absolute_difference_as_percent_of_the_mean_size": 12.7, "mean_absolute_difference_in_changes_between_members_as_percent_of_their_mean_size": 11.6}, "PBEsol against r²SCAN+rVV10": {"on_each_member's_sign": {"agree": 4, "disagree": 0}, "on_each_pair's_order": {"agree": 6, "disagree": 0}, "mean_difference": -115.0, "mean_absolute_difference_as_percent_of_the_mean_size": 14.8, "mean_absolute_difference_in_changes_between_members_as_percent_of_their_mean_size": 21.9}, "LDA against r²SCAN+rVV10": {"on_each_member's_sign": {"agree": 4, "disagree": 0}, "on_each_pair's_order": {"agree": 6, "disagree": 0}, "mean_difference": -9.55, "mean_absolute_difference_as_percent_of_the_mean_size": 3.2, "mean_absolute_difference_in_changes_between_members_as_percent_of_their_mean_size": 12.8}, "one-shot HSE06 against r²SCAN+rVV10": {"on_each_member's_sign": {"agree": 4, "disagree": 0}, "on_each_pair's_order": {"agree": 6, "disagree": 0}, "mean_difference": -168.0, "mean_absolute_difference_as_percent_of_the_mean_size": 21.6, "mean_absolute_difference_in_changes_between_members_as_percent_of_their_mean_size": 17.0}, "HSE06 against r²SCAN+rVV10": {"on_each_member's_sign": {"agree": 3, "disagree": 0}, "on_each_pair's_order": {"agree": 3, "disagree": 0}, "mean_difference": -185.0, "mean_absolute_difference_as_percent_of_the_mean_size": 21.2, "mean_absolute_difference_in_changes_between_members_as_percent_of_their_mean_size": 16.4}}}, {"quantity": "the film's gap, in eV", "methods_and_checks": ["Single points, in VASP unless another code is named, on r²SCAN+rVV10 structures that the learned potential PET-MAD searched, at 0 K with static nuclei. One-shot HSE06 is HSE06's energy and levels on r²SCAN+rVV10's orbitals, without self-consistency. The crystals' ionisation energies in HSE06, one-shot or self-consistent, against 9 from photoemission on oxides and GaN: 7% off on average (our mark is 10%), and 3 are too large in size; the changes between them are 71% off (mark 50%), and 24 of 27 go the right way. This missed our marks. A search with twice the effort, from another seed, found a lower form, by over 0.02 J/m², in 0 of 40 bare films that keep their phase. The largest gain was 0.00 J/m², or 0% of their mean surface energy. The records give the forms so found, but a film with no such start may have missed as much. One-shot gaps are wider than self-consistent ones by 10% in TiO2, 32% in CeO2, and within 5% of them in our other compounds that had both."], "members": [{"member": "2 layers", "note": "It narrowly fails our marks, and is counted as having left its phase, though it may only be a distorted form of that.", "r²SCAN+rVV10": 4.6, "one-shot HSE06": 5.81, "HSE06": 5.72}, {"member": "3 layers", "r²SCAN+rVV10": 4.58, "one-shot HSE06": 5.8, "HSE06": 5.69}, {"member": "4 layers", "r²SCAN+rVV10": 4.55, "one-shot HSE06": 5.78, "HSE06": 5.67}, {"member": "6 layers", "r²SCAN+rVV10": 4.55, "one-shot HSE06": 5.78}], "agreement": {"margin": 0.05, "all methods": {"on_each_member's_sign": {"agree": 4, "disagree": 0}, "on_each_pair's_order": {"agree": 0, "disagree": 0, "too_close_to_tell": 6}}, "one-shot HSE06 against r²SCAN+rVV10": {"on_each_member's_sign": {"agree": 4, "disagree": 0}, "on_each_pair's_order": {"agree": 0, "disagree": 0, "too_close_to_tell": 6}, "mean_difference": 1.22, "mean_absolute_difference_as_percent_of_the_mean_size": 26.8, "mean_absolute_difference_in_changes_between_members_as_percent_of_their_mean_size": null}, "HSE06 against r²SCAN+rVV10": {"on_each_member's_sign": {"agree": 3, "disagree": 0}, "on_each_pair's_order": {"agree": 0, "disagree": 0, "too_close_to_tell": 3}, "mean_difference": 1.12, "mean_absolute_difference_as_percent_of_the_mean_size": 24.4, "mean_absolute_difference_in_changes_between_members_as_percent_of_their_mean_size": null}}}, {"quantity": "the crystal's ionisation energy through the film's faces, as their mean, in eV", "methods_and_checks": ["Single points, in VASP unless another code is named, on r²SCAN+rVV10 structures that the learned potential PET-MAD searched, at 0 K with static nuclei. One-shot HSE06 is HSE06's energy and levels on r²SCAN+rVV10's orbitals, without self-consistency. The crystals' ionisation energies in HSE06, one-shot or self-consistent, against 9 from photoemission on oxides and GaN: 7% off on average (our mark is 10%), and 3 are too large in size; the changes between them are 71% off (mark 50%), and 24 of 27 go the right way. This missed our marks. A search with twice the effort, from another seed, found a lower form, by over 0.02 J/m², in 0 of 40 bare films that keep their phase. The largest gain was 0.00 J/m², or 0% of their mean surface energy. The records give the forms so found, but a film with no such start may have missed as much. One-shot gaps are wider than self-consistent ones by 10% in TiO2, 32% in CeO2, and within 5% of them in our other compounds that had both."], "members": [{"member": "2 layers", "note": "It narrowly fails our marks, and is counted as having left its phase, though it may only be a distorted form of that."}, {"member": "3 layers", "r²SCAN+rVV10": 6.94, "one-shot HSE06": 7.69, "HSE06": 7.64}, {"member": "4 layers", "r²SCAN+rVV10": 6.91, "one-shot HSE06": 7.67, "HSE06": 7.62}, {"member": "6 layers", "r²SCAN+rVV10": 6.91, "one-shot HSE06": 7.66}], "agreement": {"margin": 0.05, "all methods": {"on_each_member's_sign": {"agree": 3, "disagree": 0}, "on_each_pair's_order": {"agree": 0, "disagree": 0, "too_close_to_tell": 3}}, "one-shot HSE06 against r²SCAN+rVV10": {"on_each_member's_sign": {"agree": 3, "disagree": 0}, "on_each_pair's_order": {"agree": 0, "disagree": 0, "too_close_to_tell": 3}, "mean_difference": 0.753, "mean_absolute_difference_as_percent_of_the_mean_size": 10.9, "mean_absolute_difference_in_changes_between_members_as_percent_of_their_mean_size": null}, "HSE06 against r²SCAN+rVV10": {"on_each_member's_sign": {"agree": 2, "disagree": 0}, "on_each_pair's_order": {"agree": 0, "disagree": 0, "too_close_to_tell": 1}, "mean_difference": 0.705, "mean_absolute_difference_as_percent_of_the_mean_size": 10.2, "mean_absolute_difference_in_changes_between_members_as_percent_of_their_mean_size": null}}}, {"quantity": "the mean surface stress, in N/m", "methods_and_checks": ["Single points, in VASP unless another code is named, on r²SCAN+rVV10 structures that the learned potential PET-MAD searched, at 0 K with static nuclei. One-shot HSE06 is HSE06's energy and levels on r²SCAN+rVV10's orbitals, without self-consistency. It hasn't been checked against measurements. A search with twice the effort, from another seed, found a lower form, by over 0.02 J/m², in 0 of 40 bare films that keep their phase. The largest gain was 0.00 J/m², or 0% of their mean surface energy. The records give the forms so found, but a film with no such start may have missed as much."], "members": [{"member": "2 layers", "note": "It narrowly fails our marks, and is counted as having left its phase, though it may only be a distorted form of that."}, {"member": "3 layers", "r²SCAN+rVV10": -1.83}, {"member": "4 layers", "r²SCAN+rVV10": -1.57}, {"member": "6 layers", "r²SCAN+rVV10": -1.61}]}]}